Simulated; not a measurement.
{"property": "how strain changes a hop's barrier", "host": "orthorhombic NiSi", "formula": "NiSi", "defect": "Cr on a site of Ni paired with a vacancy of Ni", "symbol": "Cr_Ni–v_Ni", "method": "Plane-wave PAW DFT, in a supercell of 96 sites with 4×4×4 k-points, Methfessel–Paxton smearing of 0.2 eV and the defect's own symmetry, at 0 K and without vibrations, dispersion or spin–orbit coupling. The starts are the lowest form and the highest saddle of the lowest path for long-range travel that a search with elastic bands had found in r²SCAN, without strain and with an older build. That path keeps the vacancy within 4.3 Å of the guest. PBEsol relaxed the atoms to 0.005 eV/Å without strain, and to 0.01 at each strain of the series. The saddle, to twice those forces, came from a minimum-mode search on 2×2×2 k-points that tested its curvature and order once but not its ends, and was mostly followed by relaxations across that mode and our own Newton steps along it. r²SCAN and RPBE each moved the atoms again, without strain. Each method has its own lattice and elastic constants, and its cutoff's middle is 390 eV in PBEsol, 570 eV in r²SCAN and 390 eV in RPBE. Each relaxed cell was searched for lower electronic states of that symmetry. A strained one starts from the unstrained structure and magnetic order, so another form may come lower under strain. Dipoles come from the stress less the perfect supercell's, averaged over the defect's own symmetry.", "known_error": "This kind missed its check against measurements. The main methods missed five measured migration volumes, all small and four of them in metals, by 93% of their mean size on average, and one in its sign. PBEsol came within 15% on average of ten activation volumes of diffusion in Cu, Ag, Au and Al, but those are mostly the vacancy's formation. Five interstitials' anisotropies at rest in bcc metals came within 4% on average, though four were measured only as one range. No compound or saddle's anisotropy was checked. The k-mesh suits the barrier and the migration volume, in which its error mostly cancels, but is coarse for each state's own relaxation volume and dipole. ", "definitions": "Strain and stress are positive in tension. The conventional cell's a lies along x and its b in the plane of x and y, and tensors are listed as xx, yy, zz, yz, xz and xy. The elastic dipole is minus the formation energy's slope in the strain, with the atoms' chemical potentials fixed. The relaxation volume is that energy's slope in the pressure, where 1 Å³ is 6.24 meV/GPa. It's the crystal's change of volume at a fixed number of sites. An atom's listed neighbours are only its nearest, and may leave out bonds that are over about a tenth longer. So these volumes and the series leave out the new site that a vacancy's atom may take elsewhere, which its formation volume and enthalpy would include. The barrier is the saddle's energy over the lowest form's, which needn't lie beside it, and leaves out the defect's formation. The migration dipole is the saddle's less the mean over the lowest form's orientations, and a positive migration volume means that pressure raises the barrier. Under biaxial strain the crystal is a film on the named plane with a free face, and under uniaxial stress a bar along the named direction with free sides, both by linear elasticity.", "notes": ["In this host the slopes under biaxial strain or uniaxial stress depend on the k-mesh, and are rough. In four repeats on a finer k-mesh in this host, a slope under biaxial strain or uniaxial stress moved by 12 to 43% of its record's largest.", "Another form lay within 0.15 eV of the lowest, and could fall below it under strain.", "Another path's top lay within 0.15 eV of this saddle, and could come lower under strain.", "Without strain, one such path runs only along one line, or any equivalent one, and the search found none as low that spreads further."], "host_crystal": {"space_group": "Pnma", "a_b_c_Å": {"PBEsol": [5.099, 3.359, 5.511], "r²SCAN": [5.111, 3.345, 5.568], "RPBE": [5.213, 3.378, 5.667]}, "volume_per_atom_Å3": {"PBEsol": 11.8, "r²SCAN": 11.9, "RPBE": 12.48}, "bulk_modulus_GPa": {"PBEsol": 182, "r²SCAN": 179, "RPBE": 156}, "elastic_constants_in_PBEsol_GPa": {"C11": 294, "C12": 178, "C13": 100, "C22": 244, "C23": 165, "C33": 246, "C44": 119, "C55": 142, "C66": 141}}, "lowest_form": {"structure_in_PBEsol": {"point_group_within_0.04_Å": "1", "in_words": "One Cr has 6 Si at 2.26 to 2.39 Å, and lies on a site of Ni, which in the perfect crystal has 6 neighbours at a mean 2.33 Å. A site of Ni, which in the perfect crystal has 6 neighbours at a mean 2.33 Å, is empty, with 6 Si at 2.07 to 2.34 Å from its middle.", "nearest_atoms_Å": ["Cr -1.21 -0.82 1.32", "Si 2.73 0.83 -2.71", "Si 2.14 2.38 -0.14", "Si 2.17 -0.76 -0.16", "Si 0.38 0.86 0.72", "Si -2.96 -0.86 -0.11", "Si -0.37 -0.82 -1.75", "Si -0.36 2.49 -1.87", "Si -2.23 0.77 2.71", "Si -0.42 -0.85 3.56", "Si -2.21 -2.48 2.68", "Si 0.35 -2.56 0.90"]}, "change_in_the_cell's_moment_μB": {"PBEsol": 0.0, "r²SCAN": 2.1, "RPBE": 1.1}, "guest's_moment_μB": {"PBEsol": 0.0, "r²SCAN": 1.9, "RPBE": 1.0}, "Bader_charges_and_volumes_in_PBEsol": "Cr +0.27 e and 10.8 Å³; the perfect host's Ni -0.57 e and 12.2 Å³; the perfect host's Si +0.57 e and 11.4 Å³", "elastic_dipole_eV": {"PBEsol": [-2.1, -6.3, -0.4, -0.1, 0.8, 0.2], "r²SCAN": [-1.3, -3.4, 3.1, 0.0, -0.6, 0.1], "RPBE": [-2.3, -5.9, 1.2, -0.1, 0.1, 0.1]}, "relaxation_volume_Å3": {"PBEsol": -1.7, "r²SCAN": 0.2, "RPBE": -1.6}}, "saddle": {"structure_in_PBEsol": {"point_group_within_0.04_Å": "1", "in_words": "One Cr has 6 Si at 2.33 to 2.46 Å, and lies 0.25 Å from a site of Ni, which in the perfect crystal has 6 neighbours at a mean 2.33 Å. One Ni lies between the sites, with 3 Si at 2.07 to 2.15 Å. A site of Ni, which in the perfect crystal has 6 neighbours at a mean 2.33 Å, is empty, with 5 Si at 2.08 to 2.25 Å and 1 Si at 2.54 Å from its middle. A site of Ni, which in the perfect crystal has 6 neighbours at a mean 2.33 Å, is empty, with 3 Si at 2.08 to 2.22 Å, 1 Si at 2.39 Å, 1 Si at 2.61 Å and 1 Si at 2.83 Å from its middle. The host's other largest moves are Si by 0.80 Å and Si by 0.49 Å.", "nearest_atoms_Å": ["Cr 0.20 0.17 1.60", "Ni -0.41 -0.52 -1.12", "Si 1.43 0.38 -0.80", "Si 0.93 -2.94 -1.46", "Si -0.72 1.83 -2.16", "Si -0.99 -1.65 -2.83", "Si 1.02 3.38 -1.41", "Si 1.76 -1.52 1.20", "Si -1.78 0.23 0.37", "Si 1.78 1.87 1.24", "Si -1.42 -3.06 0.29", "Si -1.44 3.43 0.28", "Si -0.77 1.77 3.08", "Si -0.77 -1.43 3.09", "Si 1.02 0.17 3.92"]}, "change_in_the_cell's_moment_μB": {"PBEsol": 0.0, "r²SCAN": 1.5, "RPBE": 0.0}, "guest's_moment_μB": {"PBEsol": 0.0, "r²SCAN": 1.6, "RPBE": 0.0}, "Bader_charges_and_volumes_in_PBEsol": "Cr +0.29 e and 11.4 Å³; Ni -0.78 e and 13.4 Å³", "elastic_dipole_eV": {"PBEsol": [12.2, -5.6, -2.9, 3.8, 4.6, 3.7], "r²SCAN": [13.8, -2.4, -0.5, 3.1, 3.0, 4.6], "RPBE": [10.8, -5.8, -2.0, 3.3, 4.8, 3.6]}, "relaxation_volume_Å3": {"PBEsol": 1.9, "r²SCAN": 3.4, "RPBE": 1.4}}, "hop": {"largest_moves_between_its_ends": "Ni by (-0.8, 1.6, -0.9) Å", "barrier_eV": {"PBEsol": 2.3, "r²SCAN": 2.38, "RPBE": 2.09}, "migration_dipole_eV": {"PBEsol": [14.3, 0.7, -2.4, 3.8, 4.6, 3.7], "r²SCAN": [15.1, 1.0, -3.6, 3.1, 3.0, 4.6], "RPBE": [13.0, 0.1, -3.2, 3.3, 4.8, 3.6]}, "migration_volume_Å3": {"PBEsol": 3.6, "r²SCAN": 3.2, "RPBE": 3.0}, "slopes_of_the_barrier": {"meV_per_%_of_biaxial_strain": {"(0 0 1)": {"PBEsol": -177, "r²SCAN": -197, "RPBE": -163}}, "meV_per_%_of_strain_under_uniaxial_stress": {"[1 0 0]": {"PBEsol": -133, "r²SCAN": -140, "RPBE": -125}}}, "classical_rates_with_an_assumed_prefactor_of_1e13_per_s": {"at_400_°C": {"log10_of_hops_per_s": {"PBEsol": -4.2, "r²SCAN": -4.8, "RPBE": -2.6}, "factor_at_1_GPa_of_pressure": {"PBEsol": 0.68, "r²SCAN": 0.71, "RPBE": 0.72}, "range_of_the_methods_in_decades": 2.2}}}, "agreement_of_the_methods": "Each of the defect's volumes and slopes has 3 methods. Of the 5 that aren't close to zero, they differ on the sign of 1 (the volume of the lowest form), and their range is a median 17% of the largest size.", "series_in_PBEsol": {"hydrostatic_pressure": {"volume_change_%": [-1.5, 0.0, 1.5], "pressure_GPa": [2.82, 0.0, -2.63], "lowest_form": {"mean_distance_from_Cr_to_its_6_nearest_Si_Å": [2.342, 2.35, 2.359], "mean_distance_from_an_empty_site_of_Ni_to_its_neighbours_Å": [2.198, 2.216, 2.234]}, "saddle": {"mean_distance_from_Cr_to_its_6_nearest_Si_Å": [2.367, 2.377, 2.386], "mean_distance_from_an_empty_site_of_Ni_to_its_neighbours_less_any_that_has_left_its_site_Å": [2.295, 2.308, 2.321]}, "barrier_eV": [2.364, 2.301, 2.242]}, "biaxial_strain_on_(0 0 1)": {"strain_%": [-2.0, -1.0, 0.0, 1.0, 2.0], "stress_GPa": [-6.68, -3.2, 0.0, 2.91, 5.59], "volume_change_per_unit_strain": 0.92, "lowest_form": {"mean_distance_from_Cr_to_its_6_nearest_Si_Å": [2.331, 2.34, 2.35, 2.361, 2.371], "mean_distance_from_an_empty_site_of_Ni_to_its_neighbours_Å": [2.182, 2.2, 2.216, 2.231, 2.245]}, "saddle": {"mean_distance_from_Cr_to_its_6_nearest_Si_Å": [2.362, 2.369, 2.377, 2.385, 2.392], "mean_distance_from_an_empty_site_of_Ni_to_its_neighbours_less_any_that_has_left_its_site_Å": [2.274, 2.291, 2.308, 2.324, 2.341]}, "barrier_eV": [2.659, 2.479, 2.301, 2.127, 1.965]}, "uniaxial_stress_along_[1 0 0]": {"strain_%": [-1.0, 0.0, 1.0], "stress_GPa": [-1.74, 0.0, 1.46], "volume_change_per_unit_strain": 0.32, "lowest_form": {"mean_distance_from_Cr_to_its_6_nearest_Si_Å": [2.35, 2.35, 2.351], "mean_distance_from_an_empty_site_of_Ni_to_its_neighbours_Å": [2.214, 2.216, 2.218]}, "saddle": {"mean_distance_from_Cr_to_its_6_nearest_Si_Å": [2.375, 2.377, 2.378], "mean_distance_from_an_empty_site_of_Ni_to_its_neighbours_less_any_that_has_left_its_site_Å": [2.308, 2.308, 2.307]}, "barrier_eV": [2.431, 2.301, 2.165]}}, "run_times": ["PBEsol relaxation and search for lower states of the perfect supercell, in the DFT code (96 atoms): 40 s on 32 vCPUs (AMD EPYC).", "PBEsol relaxation and search for lower states, in the DFT code (95 atoms): 2,143 s on 32 vCPUs (Intel Xeon).", "PBEsol relaxations and searches for lower states under strain of the perfect supercell, in the DFT code, 3 runs (96 atoms): 86 to 167 s each on 32 vCPUs (AMD EPYC).", "PBEsol relaxations and searches for lower states under strain, in the DFT code, 3 runs (95 atoms): 912 to 1,618 s each on 32 vCPUs (AMD EPYC).", "PBEsol saddle search, in the DFT code (95 atoms): 614 s on 32 vCPUs (Intel Xeon).", "PBEsol saddle search and search for lower states, in the DFT code (95 atoms): 357 s on 32 vCPUs (AMD EPYC).", "PBEsol saddle searches and searches for lower states under strain, in the DFT code, 3 runs (95 atoms): 629 to 3,330 s each on 32 vCPUs (AMD EPYC, Intel Xeon).", "r²SCAN relaxation and search for lower states of the perfect supercell, in the DFT code (96 atoms): 93 s on 32 vCPUs (AMD EPYC).", "r²SCAN relaxation and search for lower states, in the DFT code (95 atoms): 2,717 s on 32 vCPUs (Intel Xeon).", "r²SCAN saddle search and search for lower states, in the DFT code (95 atoms): 5,472 s on 32 vCPUs (Intel Xeon).", "RPBE relaxation and search for lower states of the perfect supercell, in the DFT code (96 atoms): 44 s on 32 vCPUs (AMD EPYC).", "RPBE relaxation and search for lower states, in the DFT code (95 atoms): 1,242 s on 32 vCPUs (Intel Xeon).", "RPBE saddle search and search for lower states, in the DFT code (95 atoms): 3,562 s on 32 vCPUs (Intel Xeon)."]}